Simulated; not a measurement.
{"formula": "Ni2AuIn", "space_group": "I-4m2", "property": "orbital make-up of the electronic states", "method": {"name": "r²SCAN, with Löwdin's projections of the states", "program": "our DFT code", "known_error": "In our tests on 61 crystals, our DFT code and VASP agreed within 0.05 eV on a centre and 1 point on a share nine times in ten, but another choice of orbitals often changes a share by 10 to 60% of itself, and typically moves a centre by 0.1 eV, or by 0.3 for an early metal's d and 0.7 for a metal's p."}, "notes": ["Our DFT code projects the states on free atoms' orbitals, made orthogonal by Löwdin's method, and our own script averages over energy, so counts and shares are approximate.", "A shell's centre is the mean energy of the middle 80% of its filled states, over all its element's atoms, and its marks are the means around their 10% and 90% points. Its count includes its share of the bonds, so a formally empty shell has one too.", "Energies are from the Fermi level, and states are counted down to −12 eV, or −17 for In 5s and In 5p. A shell may have gaps between its marks, so its centre is a mean and needn't be a level. Weight in a distant band can pull a mark far out, and the centre too.", "Densities of states are of both spins, and are converged to about 5%, except beside narrow peaks and in dips. Those at the Fermi level are averaged over about 0.1 eV, so beside a steep edge they take in its tail.", "The rest of the states lies in shells that aren't named, such as most elements' outer s, or in no orbital, as between the atoms. Most metals' empty p shells aren't projected on, so their neighbours' counts and shares take in part of that weight.", "These states are calculated without spin–orbit coupling, which would split Au 5d and In 5p."], "caution": "The crystal's structure or ground state is in some doubt; see the notes after the results.", "structure": {"cell": {"a": 3.839, "c": 7.847}, "sites": [["Ni", "2a", 0, 0, 0], ["Ni", "2c", 0, 0.5, 0.25], ["Au", "2b", 0, 0, 0.5], ["In", "2d", 0, 0.5, 0.75]], "relaxed_in": "r²SCAN", "starting_structure": "a calculated one from the Alexandria database"}, "values": {"filled_shells": {"Ni 3d": {"electrons_per_atom": 9.0, "centre_eV": -1.3, "lower_mark_eV": -2.8, "upper_mark_eV": -0.4}, "Au 5d": {"electrons_per_atom": 9.6, "centre_eV": -5.35, "lower_mark_eV": -6.4, "upper_mark_eV": -3.2}, "In 5s": {"electrons_per_atom": 1.3, "centre_eV": -6.81, "lower_mark_eV": -9.3, "upper_mark_eV": -2.4}, "In 5p": {"electrons_per_atom": 2.5, "centre_eV": -4.12, "lower_mark_eV": -7.4, "upper_mark_eV": -1.3}}, "states_at_the_fermi_level_per_eV_per_atom": 0.5, "mean_states_per_eV_per_atom_in_ranges_from_the_fermi_level": {"−1.5 to 0 eV": 1.88, "−0.3 to 0 eV": 0.71, "0 to 0.3 eV": 0.44, "0 to 1.5 eV": 0.39}, "shares_at_the_fermi_level_percent": {"Ni 3d": 68, "In 5p": 13, "Au 5d": 4, "In 5s": 3, "the rest": 12}, "states_at_the_fermi_level_per_eV_per_atom_of_its_element": {"Ni 3d": 0.69, "Au 5d": 0.08, "In 5s": 0.065, "In 5p": 0.26}}, "ground_state": {"method": "r²SCAN", "program": "our DFT code", "energy_above_hull_meV_per_atom": 108, "magnetic_order": "none"}, "notes_on_the_results": {"notes": ["Within 1.5 eV of the Fermi level the density of states, per eV and atom and averaged over about 0.1 eV, is highest (3.07) at the lower end of that range. Within 1.5 eV of the Fermi level it is lowest (0.25) at the upper end of that range.", "The remaining notes are on the crystal's structure and ground state.", "Another structure of this formula, one from the Materials Project in space group Fm-3m, lies 44 meV per atom below the crystal."]}, "run_times": {"this_property": ["Our DFT code, r²SCAN single point with density of states (4 atoms, 10×10×10 k-mesh, 19×19×19 k-mesh for the density of states): 48 s on 4 vCPUs (Intel Xeon)."]}}